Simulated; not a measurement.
{"material": "amorphous Zr₀.₇Al₀.₃O₁.₅₉N₀.₁₈ on GaN", "family": "amorphous insulators on GaN and silicon carbide", "design": {"channel": "GaN", "host": "Zr", "guest": "Al", "share": 0.3, "nitrogen": 0.1}, "what": "one periodic stack of amorphous Zr₀.₇Al₀.₃O₁.₅₉N₀.₁₈ and GaN(0001), with two interfaces", "formula": "Al12Ga120Zr28H18N128O71", "method": "Quenched from the melt with the learned potential PET-MAD, and partly relaxed in r²SCAN with the channel's inner planes held. The barriers use this stack's line-up, HSE06 edges for the channel, and dielectric-dependent PBE0 edges for the vibrating glass. The channel is two mirrored halves, whose backs are capped with hydrogen and face each other across a gap.", "check_against_measurements": {"summary": "Barriers for holes were compared with 18 photoemission values from three groups, mostly of simple oxides on GaN. A change of insulator within one group's values was 0.63 eV off, against 1.03 eV for predicting no change, but among the metal oxides alone it was hardly better than predicting no change. Barriers for electrons failed the same check (1.6 eV off, no better than no change), and oxynitrides, the interface's own dipole and the other properties are unchecked.", "properties": {"barrier for holes": {"bar": "missed, with an error in a change of 0.63 eV, where 0.5 was allowed and predicting no change gives 1.03", "least_change_taken_as_resolved": "0.65 eV"}}, "failed": {"barrier for electrons": "an error in a change of 1.63 eV, against a bar of 0.50 and 1.60 for predicting no change"}}, "known_limit": "Against 12 measured cases on GaN and SiC, ten of this method's conduction edges were within about 0.8 eV, as often high as low. MgO's was about 3 eV too low, and that of an oxide of Al and Ti 1.5 eV too high. So a change in the barrier for electrons between insulators was no better than predicting none.", "caveats": ["By our own rule, a cell is partly crystallised if its cations' strongest Bragg peak is over half a perfect crystal's. Glassy ones have 0.15 to 0.4 of it, and some lie between.", "The hybrid's gaps of these glasses can miss those of real films by about 2 eV either way. Silica's is 9.9 eV against a measured 8.9 (Afanas'ev and Stesmans, 2000), and MgO's barriers on GaN are 2.3 eV for holes and 0.1 for electrons, against a measured 1.2 and 2.8 (Supardan and colleagues, 2019)."], "against_photoemission": "This very pair wasn't compared. In the check's ZrO₂ on GaN, the insulator's conduction edge over the channel's valence edge is 0.32 eV below one group's measured value, and the barrier for holes is 0.75 eV above one group's measured value. Nitrogen moves the valence edge, and this design may miss by another amount.", "quench_ps": 13.8, "partly_crystallised": false, "strongest_bragg_peak_of_the_cations": 0.267, "barriers_ev": {"electrons": 1.301, "holes": 0.657}, "r2scan_gap_at_one_k_point_ev": 1.935, "largest_force_left_ev_angstrom": 0.093, "structure_from_learned_potential": {"lattice_angstrom": [[9.567, 5.524, 0.0], [-9.567, 5.524, 0.0], [0.0, 0.0, 44.633]], "sites_fractional": [["Ga", 0.002, 0.4976, 0.6263], ["Ga", 0.1659, 0.8312, 0.6291], ["Ga", 0.0029, 0.998, 0.6278], ["Ga", 0.1695, 0.3304, 0.6289], ["Ga", 0.3289, 0.6625, 0.6313], ["Ga", 0.3339, 0.1662, 0.6288], ["Ga", 0.5029, 0.5025, 0.6298], ["Ga", 0.6657, 0.8332, 0.6279], ["Ga", 0.5, 0.0008, 0.6289], ["Ga", 0.6691, 0.337, 0.6295], ["Ga", 0.8389, 0.6674, 0.6254], ["Ga", 0.8389, 0.1704, 0.628], ["N", 0.1685, 0.667, 0.6143], ["N", 0.3331, 0.9989, 0.6149], ["N", 0.1683, 0.1641, 0.6135], ["N", 0.3376, 0.5023, 0.6149], ["N", 0.4962, 0.8312, 0.6152], ["N", 0.5018, 0.3354, 0.6155], ["N", 0.669, 0.6678, 0.6143], ["N", 0.8346, 0.9993, 0.6151], ["N", 0.6678, 0.1689, 0.615], ["N", 0.8341, 0.4973, 0.6134], ["N", 0.0039, 0.8342, 0.6128], ["N", 0.0034, 0.3314, 0.6127], ["Ga", 0.1677, 0.6672, 0.5706], ["Ga", 0.3331, 0.9998, 0.5708], ["Ga", 0.1671, 0.1667, 0.5703], ["Ga", 0.3339, 0.5006, 0.5711], ["Ga", 0.4985, 0.8325, 0.571], ["Ga", 0.5002, 0.3339, 0.571], ["Ga", 0.6662, 0.6665, 0.5703], ["Ga", 0.8338, 0.0, 0.5706], ["Ga", 0.6667, 0.1671, 0.5709], ["Ga", 0.8332, 0.4988, 0.5699], ["Ga", 0.0013, 0.8341, 0.5697], ["Ga", 0.0007, 0.3327, 0.5699], ["N", 0.0, 0.5, 0.5561], ["N", 0.1667, 0.8333, 0.5561], ["N", 0.0, 0.0, 0.5561], ["N", 0.1667, 0.3333, 0.5561], ["N", 0.3333, 0.6667, 0.5561], ["N", 0.3333, 0.1667, 0.5561], ["N", 0.5, 0.5, 0.5561], ["N", 0.6667, 0.8333, 0.5561], ["N", 0.5, 0.0, 0.5561], ["N", 0.6667, 0.3333, 0.5561], ["N", 0.8333, 0.6667, 0.5561], ["N", 0.8333, 0.1667, 0.5561], ["Ga", 0.0, 0.5, 0.5123], ["Ga", 0.1667, 0.8333, 0.5123], ["Ga", 0.0, 0.0, 0.5123], ["Ga", 0.1667, 0.3333, 0.5123], ["Ga", 0.3333, 0.6667, 0.5123], ["Ga", 0.3333, 0.1667, 0.5123], ["Ga", 0.5, 0.5, 0.5123], ["Ga", 0.6667, 0.8333, 0.5123], ["Ga", 0.5, 0.0, 0.5123], ["Ga", 0.6667, 0.3333, 0.5123], ["Ga", 0.8333, 0.6667, 0.5123], ["Ga", 0.8333, 0.1667, 0.5123], ["N", 0.1667, 0.6667, 0.4979], ["N", 0.3333, 1.0, 0.4979], ["N", 0.1667, 0.1667, 0.4979], ["N", 0.3333, 0.5, 0.4979], ["N", 0.5, 0.8333, 0.4979], ["N", 0.5, 0.3333, 0.4979], ["N", 0.6667, 0.6667, 0.4979], ["N", 0.8333, 1.0, 0.4979], ["N", 0.6667, 0.1667, 0.4979], ["N", 0.8333, 0.5, 0.4979], ["N", 0.0, 0.8333, 0.4979], ["N", 1.0, 0.3333, 0.4979], ["Ga", 0.1667, 0.6667, 0.4541], ["Ga", 0.3333, 1.0, 0.4541], ["Ga", 0.1667, 0.1667, 0.4541], ["Ga", 0.3333, 0.5, 0.4541], ["Ga", 0.5, 0.8333, 0.4541], ["Ga", 0.5, 0.3333, 0.4541], ["Ga", 0.6667, 0.6667, 0.4541], ["Ga", 0.8333, 1.0, 0.4541], ["Ga", 0.6667, 0.1667, 0.4541], ["Ga", 0.8333, 0.5, 0.4541], ["Ga", 0.0, 0.8333, 0.4541], ["Ga", 1.0, 0.3333, 0.4541], ["N", 0.0, 0.5, 0.4397], ["N", 0.1667, 0.8333, 0.4397], ["N", 0.0, 0.0, 0.4397], ["N", 0.1667, 0.3333, 0.4397], ["N", 0.3333, 0.6667, 0.4397], ["N", 0.3333, 0.1667, 0.4397], ["N", 0.5, 0.5, 0.4397], ["N", 0.6667, 0.8333, 0.4397], ["N", 0.5, 0.0, 0.4397], ["N", 0.6667, 0.3333, 0.4397], ["N", 0.8333, 0.6667, 0.4397], ["N", 0.8333, 0.1667, 0.4397], ["Ga", 0.0, 0.5, 0.3959], ["Ga", 0.1667, 0.8333, 0.3959], ["Ga", 0.0, 0.0, 0.3959], ["Ga", 0.1667, 0.3333, 0.3959], ["Ga", 0.3333, 0.6667, 0.3959], ["Ga", 0.3333, 0.1667, 0.3959], ["Ga", 0.5, 0.5, 0.3959], ["Ga", 0.6667, 0.8333, 0.3959], ["Ga", 0.5, 0.0, 0.3959], ["Ga", 0.6667, 0.3333, 0.3959], ["Ga", 0.8333, 0.6667, 0.3959], ["Ga", 0.8333, 0.1667, 0.3959], ["N", 0.1667, 0.6667, 0.3815], ["N", 0.3333, 1.0, 0.3815], ["N", 0.1667, 0.1667, 0.3815], ["N", 0.3333, 0.5, 0.3815], ["N", 0.5, 0.8333, 0.3815], ["N", 0.5, 0.3333, 0.3815], ["N", 0.6667, 0.6667, 0.3815], ["N", 0.8333, 1.0, 0.3815], ["N", 0.6667, 0.1667, 0.3815], ["N", 0.8333, 0.5, 0.3815], ["N", 0.0, 0.8333, 0.3815], ["N", 1.0, 0.3333, 0.3815], ["H", 0.3333, 1.0, 0.3587], ["H", 0.1667, 0.1667, 0.3587], ["H", 0.3333, 0.5, 0.3587], ["H", 0.5, 0.8333, 0.3587], ["H", 0.6667, 0.6667, 0.3587], ["H", 0.6667, 0.1667, 0.3587], ["H", 0.8333, 0.5, 0.3587], ["H", 0.0, 0.8333, 0.3587], ["H", 1.0, 0.3333, 0.3587], ["Ga", 0.0093, 0.4996, 0.997], ["Ga", 0.1678, 0.8301, 0.0031], ["Ga", 0.998, 0.9956, 0.0012], ["Ga", 0.1701, 0.332, 0.9994], ["Ga", 0.3384, 0.6655, 0.9998], ["Ga", 0.3351, 0.1636, 0.9992], ["Ga", 0.5046, 0.4963, 0.0056], ["Ga", 0.6689, 0.8348, 0.0011], ["Ga", 0.4949, 0.992, 0.9969], ["Ga", 0.6689, 0.331, 0.9962], ["Ga", 0.8318, 0.658, 0.0039], ["Ga", 0.841, 0.1634, 0.9964], ["N", 0.1706, 0.6636, 0.0147], ["N", 0.3352, 0.9976, 0.0145], ["N", 0.1673, 0.164, 0.0133], ["N", 0.3344, 0.4968, 0.0153], ["N", 0.5009, 0.8329, 0.0148], ["N", 0.5041, 0.3267, 0.0148], ["N", 0.6698, 0.6685, 0.016], ["N", 0.8355, 0.0009, 0.0149], ["N", 0.6685, 0.1614, 0.0097], ["N", 0.8376, 0.4914, 0.0136], ["N", 0.9993, 0.8293, 0.0154], ["N", 0.0022, 0.3307, 0.0129], ["Ga", 0.1668, 0.6652, 0.0582], ["Ga", 0.3347, 0.0001, 0.0581], ["Ga", 0.1672, 0.1668, 0.0577], ["Ga", 0.3323, 0.4998, 0.0587], ["Ga", 0.4997, 0.8337, 0.058], ["Ga", 0.5009, 0.331, 0.0584], ["Ga", 0.6675, 0.6682, 0.0594], ["Ga", 0.8336, 0.001, 0.0582], ["Ga", 0.667, 0.1656, 0.056], ["Ga", 0.834, 0.497, 0.0577], ["Ga", 0.0002, 0.8334, 0.0589], ["Ga", 0.9999, 0.3329, 0.0571], ["N", 0.0, 0.5, 0.0725], ["N", 0.1667, 0.8333, 0.0725], ["N", 0.0, 0.0, 0.0725], ["N", 0.1667, 0.3333, 0.0725], ["N", 0.3333, 0.6667, 0.0725], ["N", 0.3333, 0.1667, 0.0725], ["N", 0.5, 0.5, 0.0725], ["N", 0.6667, 0.8333, 0.0725], ["N", 0.5, 0.0, 0.0725], ["N", 0.6667, 0.3333, 0.0725], ["N", 0.8333, 0.6667, 0.0725], ["N", 0.8333, 0.1667, 0.0725], ["Ga", 0.0, 0.5, 0.1164], ["Ga", 0.1667, 0.8333, 0.1164], ["Ga", 0.0, 0.0, 0.1164], ["Ga", 0.1667, 0.3333, 0.1164], ["Ga", 0.3333, 0.6667, 0.1164], ["Ga", 0.3333, 0.1667, 0.1164], ["Ga", 0.5, 0.5, 0.1164], ["Ga", 0.6667, 0.8333, 0.1164], ["Ga", 0.5, 0.0, 0.1164], ["Ga", 0.6667, 0.3333, 0.1164], ["Ga", 0.8333, 0.6667, 0.1164], ["Ga", 0.8333, 0.1667, 0.1164], ["N", 0.1667, 0.6667, 0.1307], ["N", 0.3333, 1.0, 0.1307], ["N", 0.1667, 0.1667, 0.1307], ["N", 0.3333, 0.5, 0.1307], ["N", 0.5, 0.8333, 0.1307], ["N", 0.5, 0.3333, 0.1307], ["N", 0.6667, 0.6667, 0.1307], ["N", 0.8333, 1.0, 0.1307], ["N", 0.6667, 0.1667, 0.1307], ["N", 0.8333, 0.5, 0.1307], ["N", 0.0, 0.8333, 0.1307], ["N", 1.0, 0.3333, 0.1307], ["Ga", 0.1667, 0.6667, 0.1746], ["Ga", 0.3333, 1.0, 0.1746], ["Ga", 0.1667, 0.1667, 0.1746], ["Ga", 0.3333, 0.5, 0.1746], ["Ga", 0.5, 0.8333, 0.1746], ["Ga", 0.5, 0.3333, 0.1746], ["Ga", 0.6667, 0.6667, 0.1746], ["Ga", 0.8333, 1.0, 0.1746], ["Ga", 0.6667, 0.1667, 0.1746], ["Ga", 0.8333, 0.5, 0.1746], ["Ga", 0.0, 0.8333, 0.1746], ["Ga", 1.0, 0.3333, 0.1746], ["N", 0.0, 0.5, 0.1889], ["N", 0.1667, 0.8333, 0.1889], ["N", 0.0, 0.0, 0.1889], ["N", 0.1667, 0.3333, 0.1889], ["N", 0.3333, 0.6667, 0.1889], ["N", 0.3333, 0.1667, 0.1889], ["N", 0.5, 0.5, 0.1889], ["N", 0.6667, 0.8333, 0.1889], ["N", 0.5, 0.0, 0.1889], ["N", 0.6667, 0.3333, 0.1889], ["N", 0.8333, 0.6667, 0.1889], ["N", 0.8333, 0.1667, 0.1889], ["Ga", 0.0, 0.5, 0.2328], ["Ga", 0.1667, 0.8333, 0.2328], ["Ga", 0.0, 0.0, 0.2328], ["Ga", 0.1667, 0.3333, 0.2328], ["Ga", 0.3333, 0.6667, 0.2328], ["Ga", 0.3333, 0.1667, 0.2328], ["Ga", 0.5, 0.5, 0.2328], ["Ga", 0.6667, 0.8333, 0.2328], ["Ga", 0.5, 0.0, 0.2328], ["Ga", 0.6667, 0.3333, 0.2328], ["Ga", 0.8333, 0.6667, 0.2328], ["Ga", 0.8333, 0.1667, 0.2328], ["N", 0.1667, 0.6667, 0.2471], ["N", 0.3333, 1.0, 0.2471], ["N", 0.1667, 0.1667, 0.2471], ["N", 0.3333, 0.5, 0.2471], ["N", 0.5, 0.8333, 0.2471], ["N", 0.5, 0.3333, 0.2471], ["N", 0.6667, 0.6667, 0.2471], ["N", 0.8333, 1.0, 0.2471], ["N", 0.6667, 0.1667, 0.2471], ["N", 0.8333, 0.5, 0.2471], ["N", 0.0, 0.8333, 0.2471], ["N", 1.0, 0.3333, 0.2471], ["H", 0.3333, 1.0, 0.27], ["H", 0.1667, 0.1667, 0.27], ["H", 0.3333, 0.5, 0.27], ["H", 0.5, 0.8333, 0.27], ["H", 0.6667, 0.6667, 0.27], ["H", 0.6667, 0.1667, 0.27], ["H", 0.8333, 0.5, 0.27], ["H", 0.0, 0.8333, 0.27], ["H", 1.0, 0.3333, 0.27], ["O", 0.6636, 0.3446, 0.9547], ["O", 0.3377, 0.1777, 0.8923], ["O", 0.857, 0.5129, 0.7191], ["Zr", 0.2889, 0.3482, 0.8069], ["Al", 0.6998, 0.2979, 0.9198], ["Zr", 0.3469, 0.5758, 0.8833], ["O", 0.4074, 0.8349, 0.784], ["O", 0.488, 0.8477, 0.7166], ["Zr", 0.069, 0.0024, 0.8136], ["O", 0.5427, 0.5414, 0.6725], ["O", 0.6924, 0.0485, 0.7805], ["O", 0.4986, 0.0869, 0.8414], ["Al", 0.6057, 0.5936, 0.7684], ["Al", 0.9802, 0.5138, 0.8872], ["N", 0.7146, 0.023, 0.8482], ["O", 0.8926, 0.0302, 0.8109], ["O", 0.8252, 0.1719, 0.6696], ["Zr", 0.1282, 0.4955, 0.7634], ["O", 0.2131, 0.3581, 0.8953], ["N", 0.5625, 0.1392, 0.9001], ["O", 0.8156, 0.6329, 0.9625], ["O", 0.6894, 0.3354, 0.7763], ["O", 0.1471, 0.8163, 0.6709], ["N", 0.1224, 0.1868, 0.8404], ["Zr", 0.3314, 0.9423, 0.8108], ["O", 0.4027, 0.3253, 0.8456], ["O", 0.398, 0.7694, 0.9046], ["Al", 0.3674, 0.5069, 0.9484], ["Al", 0.1444, 0.4548, 0.6851], ["Al", 0.7999, 0.4969, 0.7578], ["O", 0.8667, 0.6759, 0.6659], ["O", 0.0308, 0.9911, 0.6693], ["O", 0.14, 0.1268, 0.7215], ["Zr", 0.97, 0.796, 0.9395], ["O", 0.1519, 0.5471, 0.9012], ["O", 0.2007, 0.3599, 0.957], ["Zr", 0.6519, 0.5478, 0.9313], ["Zr", 0.6777, 0.0205, 0.6964], ["Al", 0.1684, 0.1639, 0.6838], ["N", 0.6727, 0.1838, 0.7165], ["O", 0.5053, 0.495, 0.9645], ["O", 0.1421, 0.8095, 0.9616], ["Zr", 0.5744, 0.8569, 0.7601], ["Zr", 0.9014, 0.1077, 0.7693], ["Al", 0.9189, 0.8023, 0.7476], ["O", 0.2351, 0.1649, 0.787], ["O", 0.3064, 0.4995, 0.841], ["O", 0.8919, 0.1692, 0.9547], ["O", 0.0584, 0.51, 0.9565], ["O", 0.5504, 0.6649, 0.7373], ["N", 0.1716, 0.3191, 0.6702], ["O", 0.6501, 0.9374, 0.9097], ["O", 0.0061, 0.4712, 0.6668], ["Zr", 0.4903, 0.1666, 0.6995], ["Zr", 0.2704, 0.7973, 0.7042], ["O", 0.4555, 0.9535, 0.9547], ["O", 0.6313, 0.477, 0.7392], ["Zr", 0.9335, 0.1862, 0.8499], ["O", 0.0737, 0.8416, 0.7255], ["O", 0.3593, 0.8166, 0.8425], ["O", 0.0781, 0.2902, 0.7736], ["O", 0.6581, 0.4193, 0.8987], ["Zr", 0.221, 0.0471, 0.7476], ["Zr", 0.953, 0.4811, 0.8217], ["O", 0.0378, 0.3908, 0.7192], ["Zr", 0.3863, 0.6775, 0.8155], ["Zr", 0.209, 0.7019, 0.9337], ["Zr", 0.0559, 0.8233, 0.8733], ["Al", 0.9949, 0.8275, 0.6878], ["O", 0.234, 0.8798, 0.9043], ["O", 0.9614, 0.9569, 0.9604], ["O", 0.3173, 0.523, 0.7813], ["O", 0.3309, 0.1698, 0.6708], ["O", 0.0038, 0.925, 0.9029], ["Zr", 0.4927, 0.6793, 0.6945], ["Zr", 0.6628, 0.1836, 0.8086], ["O", 0.4655, 0.5452, 0.9132], ["O", 0.7123, 0.349, 0.8377], ["O", 0.669, 0.8691, 0.9607], ["O", 0.8767, 0.3666, 0.9111], ["Zr", 0.7233, 0.8464, 0.8333], ["O", 0.8272, 0.7597, 0.7128], ["O", 0.9505, 0.5045, 0.7746], ["O", 0.2123, 0.6565, 0.7348], ["O", 0.994, 0.662, 0.91], ["O", 0.1649, 0.9046, 0.7857], ["O", 0.765, 0.746, 0.9188], ["O", 0.6412, 0.8366, 0.6697], ["O", 0.1918, 0.9537, 0.8423], ["Zr", 0.835, 0.9776, 0.9268], ["O", 0.3339, 0.1442, 0.959], ["O", 0.459, 0.1234, 0.7871], ["O", 0.9771, 0.9633, 0.7666], ["O", 0.6735, 0.3611, 0.6726], ["O", 0.9866, 0.39, 0.8589], ["Al", 0.5159, 0.2958, 0.7682], ["O", 0.7659, 0.9836, 0.7335], ["Zr", 0.039, 0.3288, 0.9261], ["Zr", 0.5368, 0.2705, 0.8656], ["Al", 0.2517, 0.2501, 0.8717], ["O", 0.9801, 0.62, 0.8554], ["O", 0.3456, 0.9878, 0.7215], ["Zr", 0.8525, 0.3483, 0.6984], ["O", 0.806, 0.6588, 0.7712], ["O", 0.8801, 0.2678, 0.8103], ["O", 0.9395, 0.1495, 0.8976], ["O", 0.4996, 0.013, 0.6708], ["O", 0.4171, 0.2285, 0.7352], ["O", 0.1541, 0.5835, 0.8083], ["O", 0.4908, 0.4251, 0.7871], ["Al", 0.5174, 0.8392, 0.9393], ["Zr", 0.7125, 0.5563, 0.6974], ["N", 0.3633, 0.6684, 0.9572], ["Zr", 0.3721, 0.0639, 0.9244], ["Zr", 0.5353, 0.9505, 0.8731], ["O", 0.9087, 0.8425, 0.8426], ["N", 0.6046, 0.7424, 0.7949], ["O", 0.5331, 0.734, 0.8559], ["N", 0.3042, 0.6385, 0.6755]]}, "structure_after_r2scan": {"lattice_angstrom": [[9.567, 5.524, 0.0], [-9.567, 5.524, 0.0], [0.0, 0.0, 44.633]], "sites_fractional": [["Ga", 0.9997, 0.4989, 0.6261], ["Ga", 0.1635, 0.8323, 0.6293], ["Ga", 0.0011, 0.9995, 0.6279], ["Ga", 0.1679, 0.3325, 0.6291], ["Ga", 0.3271, 0.6639, 0.6313], ["Ga", 0.3316, 0.1676, 0.6289], ["Ga", 0.5008, 0.504, 0.6299], ["Ga", 0.6642, 0.8351, 0.6282], ["Ga", 0.4978, 0.002, 0.6291], ["Ga", 0.6669, 0.3382, 0.6295], ["Ga", 0.8369, 0.6688, 0.6256], ["Ga", 0.8369, 0.1719, 0.6282], ["N", 0.1666, 0.6685, 0.6143], ["N", 0.331, 0.0001, 0.615], ["N", 0.1666, 0.1657, 0.6135], ["N", 0.3361, 0.5037, 0.6148], ["N", 0.4949, 0.8329, 0.6152], ["N", 0.4997, 0.3367, 0.6155], ["N", 0.6674, 0.6695, 0.6144], ["N", 0.8331, 0.0011, 0.6151], ["N", 0.6658, 0.17, 0.615], ["N", 0.8321, 0.4989, 0.6134], ["N", 0.002, 0.8355, 0.6129], ["N", 0.0014, 0.3328, 0.6127], ["Ga", 0.1677, 0.6675, 0.5706], ["Ga", 0.3328, 0.9999, 0.571], ["Ga", 0.1669, 0.167, 0.5704], ["Ga", 0.3338, 0.5008, 0.5711], ["Ga", 0.4982, 0.8327, 0.5711], ["Ga", 0.5, 0.3341, 0.571], ["Ga", 0.6661, 0.6668, 0.5705], ["Ga", 0.8336, 0.0003, 0.5708], ["Ga", 0.6665, 0.1673, 0.571], ["Ga", 0.8329, 0.4991, 0.57], ["Ga", 0.0012, 0.8342, 0.5698], ["Ga", 0.0005, 0.3328, 0.57], ["N", 0.0, 0.5, 0.5561], ["N", 0.1667, 0.8333, 0.5561], ["N", 0.0, 0.0, 0.5561], ["N", 0.1667, 0.3333, 0.5561], ["N", 0.3333, 0.6667, 0.5561], ["N", 0.3333, 0.1667, 0.5561], ["N", 0.5, 0.5, 0.5561], ["N", 0.6667, 0.8333, 0.5561], ["N", 0.5, 0.0, 0.5561], ["N", 0.6667, 0.3333, 0.5561], ["N", 0.8333, 0.6667, 0.5561], ["N", 0.8333, 0.1667, 0.5561], ["Ga", 0.0, 0.5, 0.5123], ["Ga", 0.1667, 0.8333, 0.5123], ["Ga", 0.0, 0.0, 0.5123], ["Ga", 0.1667, 0.3333, 0.5123], ["Ga", 0.3333, 0.6667, 0.5123], ["Ga", 0.3333, 0.1667, 0.5123], ["Ga", 0.5, 0.5, 0.5123], ["Ga", 0.6667, 0.8333, 0.5123], ["Ga", 0.5, 0.0, 0.5123], ["Ga", 0.6667, 0.3333, 0.5123], ["Ga", 0.8333, 0.6667, 0.5123], ["Ga", 0.8333, 0.1667, 0.5123], ["N", 0.1667, 0.6667, 0.4979], ["N", 0.3333, 1.0, 0.4979], ["N", 0.1667, 0.1667, 0.4979], ["N", 0.3333, 0.5, 0.4979], ["N", 0.5, 0.8333, 0.4979], ["N", 0.5, 0.3333, 0.4979], ["N", 0.6667, 0.6667, 0.4979], ["N", 0.8333, 1.0, 0.4979], ["N", 0.6667, 0.1667, 0.4979], ["N", 0.8333, 0.5, 0.4979], ["N", 0.0, 0.8333, 0.4979], ["N", 1.0, 0.3333, 0.4979], ["Ga", 0.1667, 0.6667, 0.4541], ["Ga", 0.3333, 1.0, 0.4541], ["Ga", 0.1667, 0.1667, 0.4541], ["Ga", 0.3333, 0.5, 0.4541], ["Ga", 0.5, 0.8333, 0.4541], ["Ga", 0.5, 0.3333, 0.4541], ["Ga", 0.6667, 0.6667, 0.4541], ["Ga", 0.8333, 1.0, 0.4541], ["Ga", 0.6667, 0.1667, 0.4541], ["Ga", 0.8333, 0.5, 0.4541], ["Ga", 0.0, 0.8333, 0.4541], ["Ga", 1.0, 0.3333, 0.4541], ["N", 0.0, 0.5, 0.4397], ["N", 0.1667, 0.8333, 0.4397], ["N", 0.0, 0.0, 0.4397], ["N", 0.1667, 0.3333, 0.4397], ["N", 0.3333, 0.6667, 0.4397], ["N", 0.3333, 0.1667, 0.4397], ["N", 0.5, 0.5, 0.4397], ["N", 0.6667, 0.8333, 0.4397], ["N", 0.5, 0.0, 0.4397], ["N", 0.6667, 0.3333, 0.4397], ["N", 0.8333, 0.6667, 0.4397], ["N", 0.8333, 0.1667, 0.4397], ["Ga", 0.0, 0.5, 0.3959], ["Ga", 0.1667, 0.8333, 0.3959], ["Ga", 0.0, 0.0, 0.3959], ["Ga", 0.1667, 0.3333, 0.3959], ["Ga", 0.3333, 0.6667, 0.3959], ["Ga", 0.3333, 0.1667, 0.3959], ["Ga", 0.5, 0.5, 0.3959], ["Ga", 0.6667, 0.8333, 0.3959], ["Ga", 0.5, 0.0, 0.3959], ["Ga", 0.6667, 0.3333, 0.3959], ["Ga", 0.8333, 0.6667, 0.3959], ["Ga", 0.8333, 0.1667, 0.3959], ["N", 0.1667, 0.6667, 0.3815], ["N", 0.3333, 1.0, 0.3815], ["N", 0.1667, 0.1667, 0.3815], ["N", 0.3333, 0.5, 0.3815], ["N", 0.5, 0.8333, 0.3815], ["N", 0.5, 0.3333, 0.3815], ["N", 0.6667, 0.6667, 0.3815], ["N", 0.8333, 1.0, 0.3815], ["N", 0.6667, 0.1667, 0.3815], ["N", 0.8333, 0.5, 0.3815], ["N", 0.0, 0.8333, 0.3815], ["N", 1.0, 0.3333, 0.3815], ["H", 0.3333, 1.0, 0.3587], ["H", 0.1667, 0.1667, 0.3587], ["H", 0.3333, 0.5, 0.3587], ["H", 0.5, 0.8333, 0.3587], ["H", 0.6667, 0.6667, 0.3587], ["H", 0.6667, 0.1667, 0.3587], ["H", 0.8333, 0.5, 0.3587], ["H", 0.0, 0.8333, 0.3587], ["H", 1.0, 0.3333, 0.3587], ["Ga", 0.0074, 0.5015, 0.9973], ["Ga", 0.1655, 0.8316, 0.0033], ["Ga", 0.9963, 0.9975, 0.0011], ["Ga", 0.1683, 0.3337, 0.9994], ["Ga", 0.3368, 0.6673, 0.9998], ["Ga", 0.3334, 0.1654, 0.9995], ["Ga", 0.5027, 0.498, 0.0053], ["Ga", 0.6673, 0.8371, 0.0011], ["Ga", 0.493, 0.994, 0.9971], ["Ga", 0.6671, 0.3328, 0.9964], ["Ga", 0.8302, 0.6603, 0.0035], ["Ga", 0.8393, 0.1655, 0.9966], ["N", 0.1692, 0.6654, 0.0148], ["N", 0.3335, 0.9992, 0.0146], ["N", 0.1656, 0.1656, 0.0135], ["N", 0.333, 0.4985, 0.0153], ["N", 0.4994, 0.8348, 0.0149], ["N", 0.5027, 0.3291, 0.0148], ["N", 0.668, 0.6701, 0.0158], ["N", 0.8341, 0.0027, 0.015], ["N", 0.667, 0.1632, 0.01], ["N", 0.8362, 0.4939, 0.0136], ["N", 0.9974, 0.8313, 0.0155], ["N", 0.0011, 0.3326, 0.0131], ["Ga", 0.1668, 0.6655, 0.0581], ["Ga", 0.3345, 0.0003, 0.0581], ["Ga", 0.1668, 0.167, 0.0577], ["Ga", 0.3321, 0.5, 0.0586], ["Ga", 0.4994, 0.8339, 0.058], ["Ga", 0.5008, 0.3314, 0.0583], ["Ga", 0.6672, 0.6684, 0.0592], ["Ga", 0.8334, 0.0012, 0.0582], ["Ga", 0.6668, 0.1658, 0.056], ["Ga", 0.8339, 0.4976, 0.0576], ["Ga", 0.9998, 0.8336, 0.0589], ["Ga", 0.9997, 0.3331, 0.0571], ["N", 0.0, 0.5, 0.0725], ["N", 0.1667, 0.8333, 0.0725], ["N", 0.0, 0.0, 0.0725], ["N", 0.1667, 0.3333, 0.0725], ["N", 0.3333, 0.6667, 0.0725], ["N", 0.3333, 0.1667, 0.0725], ["N", 0.5, 0.5, 0.0725], ["N", 0.6667, 0.8333, 0.0725], ["N", 0.5, 0.0, 0.0725], ["N", 0.6667, 0.3333, 0.0725], ["N", 0.8333, 0.6667, 0.0725], ["N", 0.8333, 0.1667, 0.0725], ["Ga", 0.0, 0.5, 0.1164], ["Ga", 0.1667, 0.8333, 0.1164], ["Ga", 0.0, 0.0, 0.1164], ["Ga", 0.1667, 0.3333, 0.1164], ["Ga", 0.3333, 0.6667, 0.1164], ["Ga", 0.3333, 0.1667, 0.1164], ["Ga", 0.5, 0.5, 0.1164], ["Ga", 0.6667, 0.8333, 0.1164], ["Ga", 0.5, 0.0, 0.1164], ["Ga", 0.6667, 0.3333, 0.1164], ["Ga", 0.8333, 0.6667, 0.1164], ["Ga", 0.8333, 0.1667, 0.1164], ["N", 0.1667, 0.6667, 0.1307], ["N", 0.3333, 1.0, 0.1307], ["N", 0.1667, 0.1667, 0.1307], ["N", 0.3333, 0.5, 0.1307], ["N", 0.5, 0.8333, 0.1307], ["N", 0.5, 0.3333, 0.1307], ["N", 0.6667, 0.6667, 0.1307], ["N", 0.8333, 1.0, 0.1307], ["N", 0.6667, 0.1667, 0.1307], ["N", 0.8333, 0.5, 0.1307], ["N", 0.0, 0.8333, 0.1307], ["N", 1.0, 0.3333, 0.1307], ["Ga", 0.1667, 0.6667, 0.1746], ["Ga", 0.3333, 1.0, 0.1746], ["Ga", 0.1667, 0.1667, 0.1746], ["Ga", 0.3333, 0.5, 0.1746], ["Ga", 0.5, 0.8333, 0.1746], ["Ga", 0.5, 0.3333, 0.1746], ["Ga", 0.6667, 0.6667, 0.1746], ["Ga", 0.8333, 1.0, 0.1746], ["Ga", 0.6667, 0.1667, 0.1746], ["Ga", 0.8333, 0.5, 0.1746], ["Ga", 0.0, 0.8333, 0.1746], ["Ga", 1.0, 0.3333, 0.1746], ["N", 0.0, 0.5, 0.1889], ["N", 0.1667, 0.8333, 0.1889], ["N", 0.0, 0.0, 0.1889], ["N", 0.1667, 0.3333, 0.1889], ["N", 0.3333, 0.6667, 0.1889], ["N", 0.3333, 0.1667, 0.1889], ["N", 0.5, 0.5, 0.1889], ["N", 0.6667, 0.8333, 0.1889], ["N", 0.5, 0.0, 0.1889], ["N", 0.6667, 0.3333, 0.1889], ["N", 0.8333, 0.6667, 0.1889], ["N", 0.8333, 0.1667, 0.1889], ["Ga", 0.0, 0.5, 0.2328], ["Ga", 0.1667, 0.8333, 0.2328], ["Ga", 0.0, 0.0, 0.2328], ["Ga", 0.1667, 0.3333, 0.2328], ["Ga", 0.3333, 0.6667, 0.2328], ["Ga", 0.3333, 0.1667, 0.2328], ["Ga", 0.5, 0.5, 0.2328], ["Ga", 0.6667, 0.8333, 0.2328], ["Ga", 0.5, 0.0, 0.2328], ["Ga", 0.6667, 0.3333, 0.2328], ["Ga", 0.8333, 0.6667, 0.2328], ["Ga", 0.8333, 0.1667, 0.2328], ["N", 0.1667, 0.6667, 0.2471], ["N", 0.3333, 1.0, 0.2471], ["N", 0.1667, 0.1667, 0.2471], ["N", 0.3333, 0.5, 0.2471], ["N", 0.5, 0.8333, 0.2471], ["N", 0.5, 0.3333, 0.2471], ["N", 0.6667, 0.6667, 0.2471], ["N", 0.8333, 1.0, 0.2471], ["N", 0.6667, 0.1667, 0.2471], ["N", 0.8333, 0.5, 0.2471], ["N", 0.0, 0.8333, 0.2471], ["N", 1.0, 0.3333, 0.2471], ["H", 0.3333, 1.0, 0.27], ["H", 0.1667, 0.1667, 0.27], ["H", 0.3333, 0.5, 0.27], ["H", 0.5, 0.8333, 0.27], ["H", 0.6667, 0.6667, 0.27], ["H", 0.6667, 0.1667, 0.27], ["H", 0.8333, 0.5, 0.27], ["H", 0.0, 0.8333, 0.27], ["H", 1.0, 0.3333, 0.27], ["O", 0.6587, 0.3464, 0.9552], ["O", 0.3301, 0.1811, 0.8926], ["O", 0.8497, 0.5158, 0.7191], ["Zr", 0.2868, 0.3545, 0.808], ["Al", 0.6935, 0.3021, 0.92], ["Zr", 0.3414, 0.5828, 0.8835], ["O", 0.3959, 0.838, 0.7842], ["O", 0.4834, 0.8519, 0.716], ["Zr", 0.0628, 0.009, 0.8134], ["O", 0.5378, 0.5445, 0.6723], ["O", 0.6785, 0.0506, 0.7815], ["O", 0.4945, 0.0918, 0.8411], ["Al", 0.5976, 0.5998, 0.7684], ["Al", 0.9725, 0.518, 0.8872], ["N", 0.711, 0.0211, 0.8503], ["O", 0.8855, 0.0355, 0.8119], ["O", 0.8209, 0.1747, 0.6696], ["Zr", 0.1202, 0.4996, 0.7632], ["O", 0.2097, 0.3659, 0.8961], ["N", 0.5559, 0.1435, 0.9001], ["O", 0.8108, 0.6396, 0.9624], ["O", 0.6834, 0.3438, 0.7761], ["O", 0.1428, 0.8192, 0.6711], ["N", 0.1158, 0.1916, 0.8411], ["Zr", 0.325, 0.9486, 0.811], ["O", 0.3973, 0.3341, 0.8467], ["O", 0.3921, 0.7767, 0.905], ["Al", 0.3622, 0.5087, 0.9478], ["Al", 0.1395, 0.4585, 0.685], ["Al", 0.7953, 0.5053, 0.7577], ["O", 0.8628, 0.6785, 0.6662], ["O", 0.0276, 0.9941, 0.6693], ["O", 0.136, 0.1331, 0.7215], ["Zr", 0.9667, 0.8016, 0.9391], ["O", 0.1445, 0.553, 0.9012], ["O", 0.1962, 0.3631, 0.9574], ["Zr", 0.6475, 0.5543, 0.931], ["Zr", 0.6735, 0.0245, 0.6965], ["Al", 0.1644, 0.1679, 0.6839], ["N", 0.6675, 0.1874, 0.7165], ["O", 0.5007, 0.4982, 0.9642], ["O", 0.1332, 0.8081, 0.9622], ["Zr", 0.5628, 0.8606, 0.7602], ["Zr", 0.8879, 0.1103, 0.7702], ["Al", 0.9082, 0.8105, 0.7472], ["O", 0.224, 0.1725, 0.7868], ["O", 0.2978, 0.5052, 0.8415], ["O", 0.8885, 0.1737, 0.9551], ["O", 0.0552, 0.5129, 0.9569], ["O", 0.5378, 0.6666, 0.7377], ["N", 0.1667, 0.3225, 0.6703], ["O", 0.6445, 0.9446, 0.9107], ["O", 0.0018, 0.4749, 0.6665], ["Zr", 0.4832, 0.1682, 0.6996], ["Zr", 0.2689, 0.8009, 0.7035], ["O", 0.4492, 0.9564, 0.9553], ["O", 0.6229, 0.4806, 0.7393], ["Zr", 0.9253, 0.1898, 0.8502], ["O", 0.0633, 0.849, 0.7258], ["O", 0.351, 0.8214, 0.8429], ["O", 0.0586, 0.2936, 0.7722], ["O", 0.6518, 0.4232, 0.899], ["Zr", 0.2145, 0.0524, 0.7476], ["Zr", 0.9465, 0.485, 0.8217], ["O", 0.0315, 0.3969, 0.7187], ["Zr", 0.3768, 0.6823, 0.8157], ["Zr", 0.2031, 0.705, 0.9341], ["Zr", 0.0449, 0.8265, 0.8726], ["Al", 0.9898, 0.8306, 0.6879], ["O", 0.2201, 0.883, 0.9061], ["O", 0.9582, 0.961, 0.9606], ["O", 0.3057, 0.523, 0.7821], ["O", 0.3267, 0.1726, 0.6707], ["O", 0.9934, 0.9287, 0.9026], ["Zr", 0.49, 0.6829, 0.6945], ["Zr", 0.653, 0.1931, 0.8076], ["O", 0.4625, 0.5529, 0.913], ["O", 0.7036, 0.3547, 0.8378], ["O", 0.6642, 0.8726, 0.9611], ["O", 0.8707, 0.3718, 0.9116], ["Zr", 0.7156, 0.8475, 0.8336], ["O", 0.8163, 0.762, 0.7124], ["O", 0.9442, 0.5113, 0.7746], ["O", 0.2074, 0.661, 0.7341], ["O", 0.9826, 0.6641, 0.9097], ["O", 0.1592, 0.9128, 0.7859], ["O", 0.7592, 0.7523, 0.9191], ["O", 0.6391, 0.8415, 0.6698], ["O", 0.1842, 0.9587, 0.8425], ["Zr", 0.83, 0.982, 0.9265], ["O", 0.3276, 0.1472, 0.9594], ["O", 0.4495, 0.1326, 0.787], ["O", 0.9674, 0.9688, 0.7669], ["O", 0.6696, 0.365, 0.6723], ["O", 0.9777, 0.394, 0.8593], ["Al", 0.5117, 0.3068, 0.7669], ["O", 0.7557, 0.9856, 0.7342], ["Zr", 0.0333, 0.3332, 0.9263], ["Zr", 0.5304, 0.2747, 0.8658], ["Al", 0.2454, 0.2558, 0.8725], ["O", 0.974, 0.6242, 0.8552], ["O", 0.3386, 0.9905, 0.7215], ["Zr", 0.8472, 0.3523, 0.698], ["O", 0.7983, 0.6658, 0.7708], ["O", 0.868, 0.2698, 0.8109], ["O", 0.9347, 0.1559, 0.8981], ["O", 0.4929, 0.0136, 0.6709], ["O", 0.4109, 0.2326, 0.7347], ["O", 0.1463, 0.5878, 0.8086], ["O", 0.4855, 0.4316, 0.7875], ["Al", 0.5127, 0.8436, 0.9396], ["Zr", 0.7071, 0.5585, 0.6973], ["N", 0.3586, 0.6708, 0.9571], ["Zr", 0.365, 0.0679, 0.9245], ["Zr", 0.5304, 0.9556, 0.8734], ["O", 0.9016, 0.845, 0.8425], ["N", 0.5941, 0.7462, 0.7947], ["O", 0.5246, 0.7367, 0.8559], ["N", 0.3015, 0.6412, 0.6753]]}, "definitions": "The barrier for holes is the channel's valence edge less the insulator's, and that for electrons is the insulator's conduction edge less the channel's. By our own rule, the glass's valence edge passes over one filled level for every 20 anions, which in oxides usually puts it 0.2 to 0.7 eV under the highest, and with nitrogen can put it further. Its conduction edge passes over up to as many empty levels that are spread over fewer than ten atoms.", "run_times": ["r²SCAN and HSE06 on the channel's crystal (4 atoms): 11 s on 16 vCPUs (Intel Xeon).", "melt, quench and vibrations of the glass with PET-MAD, 6 runs (110 atoms): 2,106 to 2,464 s each on 4 vCPUs (AMD EPYC).", "r²SCAN relaxation of the glass in the DFT code, 6 runs (110 atoms): 130 to 495 s each on 16 vCPUs (AMD EPYC, Intel Xeon).", "levels of the glass in the DFT code, once with HSE06 and twice with dielectric-dependent PBE0, 6 runs (110 atoms): 239 to 663 s each on 16 vCPUs (AMD EPYC, Intel Xeon).", "melt and quench of the insulator on the channel with PET-MAD, 10 runs (287 atoms): 683 to 1,564 s each on 16 vCPUs (AMD EPYC, Intel Xeon).", "r²SCAN relaxation of the stack in the DFT code, 10 runs (377 atoms): 298 to 596 s each on 16 vCPUs (AMD EPYC, Intel Xeon)."]}